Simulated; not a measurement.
{"material": "amorphous SiO₂/largely crystalline HfO₂ with an oxide layer of 75% Li and 25% Ga", "family": "dipole layers between amorphous silica and largely crystalline hafnia", "design": {"dopant": "Li", "codopant": "Ga", "share": 25}, "added_cations_1e14_per_cm2": {"Ga": 1.81, "Li": 5.44}, "method": "Learned potentials made this structure. NEP89 quenched the two films, and PET-MAD relaxed them, and then, with every mass set to 25 u, melted the middle of the stack at 5000 K, held it at 3200 K for 4.5 ps, cooled it to 1400 K in 9 ps and then to 100 K, and relaxed it. r²SCAN at 500 eV (PAW, Γ point, dipole correction) then relaxed it for up to 12 steps, towards 0.12 eV/Å. Atoms tagged 0 stayed where the potentials put them, and those tagged 2 moved as one body. The undoped stacks' and crystalline oxides' values were calculated beforehand in the DFT code, with the same PAW files. A threshold shift is the vacuum step of a blank, which is the same stack with a layer of HfO₂, less this stack's.", "check_against_measurements": "This method missed its check: for six elements, differences between mean shifts were 0.32 V off, where 0.25 was allowed and predicting no change gives 0.44. That supports a large change's direction, and not its size. The other quantities are unchecked. No measured shift was compared for Ga. No measured shift was compared for Li.", "limits": "There is no silicon channel, gate metal or fixed charge, and the layer was put at the interface by hand. The potentials have no explicit long-range electrostatics. PET-MAD's energies favour large dipoles more than r²SCAN's do, so it probably exaggerates differences between layers. The slab's free faces can set its gap. The melt's height is fixed by an assumed volume for each oxide, which the added thickness mostly repeats.", "note": "This is one small glass. Its step scatters from glass to glass by 0.6 to 1.2 V, depending on the layer, so only the mean of many is a prediction. A state's shares are as the DFT code divides it among the atoms, and another division would give other shares.", "zero_of_the_shifts": "The blank only adds HfO₂ to HfO₂, which should shift nothing, yet its vacuum step lies 0.26 ± 0.05 V from that of the stack with no layer, for an unknown cause. So the zero of these shifts is unsure by about that much, and those from the blank were mostly more negative than the measured ones.", "threshold_shift_of_all_cells_V": {"mean": -0.715, "standard_error": 0.075, "cells": 126, "mean_from_the_stack_with_no_layer": -0.449}, "r2SCAN": {"vacuum_step_hafnia_less_silica_eV": -1.004, "slab_gap_eV": 4.455, "highest_filled_state_shares": {"O": 0.93, "Si": 0.0, "Hf": 0.03, "Ga": 0.01, "Li": 0.02}, "lowest_empty_state_shares": {"O": 0.4, "Si": 0.0, "Hf": 0.6, "Ga": 0.0, "Li": 0.0}, "threshold_shift_V": -0.858, "largest_force_left_eV_per_angstrom": 0.081, "dopants": {"Ga": {"effective_coordination_number": 3.79, "oxygen_bond_angstrom": 1.847, "share_of_its_oxygens_on_Si": 0.5, "share_of_its_oxygens_on_Hf": 0.5}, "Li": {"effective_coordination_number": 3.31, "oxygen_bond_angstrom": 1.98, "share_of_its_oxygens_on_Si": 0.42, "share_of_its_oxygens_on_Hf": 0.63}}, "Si_O_Si_bridges": 43, "oxygens_on_one_Si": 10, "O_O_bonds": 0}, "structure_from_the_learned_potentials": {"cell_angstrom": [10.5, 10.5, 27.0], "elements": "O O O O Si O Si O O O O O Si O O Si Si Si O Si Si O O O Si O Si O O Si O O O Si O O O O O Si Si O O Si O O O O O Si Si O O O O O O Si Si O Si O O O Si Si O O Si O O Si O Hf Hf O O O O O O O O O O O O Hf O O Hf Hf O O O Hf Hf O O Hf O Hf Hf O Hf Hf Hf Hf O O Hf O Hf O O O O O O O O O O Hf O O O O Hf Hf Hf Hf O O O O Hf O Hf O O Hf O O O Ga Li Li O Li O Ga O Li Li O Li O", "tags": "01001111001000010100011011110001001000001110110010001011111100011010110121211222221112211222122211121112112111222212111121112122211212222221211111111111111111", "positions_angstrom": [[7.958, 3.794, 7.499], [6.293, 8.801, 9.908], [5.118, 6.359, 5.199], [9.864, 5.05, 5.948], [2.883, 9.63, 9.455], [0.795, 2.831, 9.614], [4.106, 3.696, 10.575], [7.661, 6.533, 9.541], [9.252, 0.925, 7.65], [0.346, 1.408, 5.517], [4.887, 2.223, 10.609], [6.62, 9.999, 7.513], [1.799, 3.466, 8.461], [5.679, 4.941, 7.288], [5.818, 0.955, 5.34], [9.789, 7.634, 11.877], [1.825, 1.175, 6.195], [6.837, 8.601, 11.439], [1.164, 7.209, 6.406], [4.845, 2.131, 5.891], [5.746, 4.946, 5.655], [6.755, 3.39, 9.542], [6.532, 9.953, 12.286], [1.703, 10.051, 6.2], [0.746, 1.353, 10.294], [2.972, 8.38, 13.347], [2.835, 5.062, 12.929], [1.929, 4.671, 14.185], [5.318, 7.782, 7.529], [0.31, 5.913, 6.98], [3.46, 8.271, 5.854], [2.12, 0.486, 9.962], [8.858, 8.914, 8.679], [5.643, 9.071, 8.462], [2.914, 8.592, 10.735], [2.117, 8.838, 8.279], [7.311, 4.863, 5.19], [4.976, 3.59, 5.139], [1.847, 2.175, 7.483], [2.095, 8.552, 6.681], [9.021, 7.319, 9.179], [2.277, 6.315, 11.958], [7.402, 0.817, 9.629], [9.296, 1.217, 6.021], [10.106, 7.108, 10.392], [3.207, 3.764, 9.208], [4.357, 10.012, 8.78], [9.771, 6.56, 8.005], [7.763, 4.801, 12.13], [6.4, 3.652, 7.972], [5.002, 7.804, 5.929], [8.697, 2.614, 5.445], [8.458, 8.536, 11.648], [8.28, 0.032, 5.471], [9.959, 0.432, 10.004], [9.03, 0.578, 13.008], [6.166, 7.206, 11.896], [8.761, 0.072, 8.949], [7.38, 0.712, 12.925], [5.582, 8.107, 14.58], [6.719, 10.214, 5.876], [3.318, 1.574, 5.617], [5.481, 2.404, 7.401], [0.775, 1.616, 11.903], [10.269, 1.677, 13.227], [8.514, 4.124, 6.002], [0.622, 8.531, 12.264], [6.064, 8.851, 5.251], [6.541, 2.005, 10.408], [7.091, 1.969, 11.927], [1.253, 4.799, 7.712], [2.152, 7.963, 12.063], [6.412, 2.659, 20.038], [9.181, 9.469, 17.667], [7.877, 2.657, 21.43], [10.424, 9.701, 16.135], [10.378, 4.452, 18.196], [1.159, 6.16, 20.041], [1.16, 9.664, 20.037], [1.162, 2.663, 20.047], [9.135, 9.673, 19.84], [3.923, 7.913, 21.796], [7.83, 4.773, 17.843], [9.713, 3.153, 13.519], [3.092, 3.748, 11.901], [6.73, 4.405, 21.86], [3.886, 9.674, 19.841], [1.074, 0.982, 16.389], [3.864, 0.749, 13.783], [3.922, 4.411, 21.807], [5.299, 7.908, 20.331], [7.882, 6.156, 21.429], [7.658, 2.761, 16.381], [1.485, 7.912, 21.849], [9.138, 2.66, 19.848], [5.293, 0.91, 20.33], [8.794, 4.926, 13.751], [7.773, 0.332, 17.454], [9.887, 5.463, 15.783], [0.044, 0.913, 20.332], [5.098, 1.018, 18.19], [6.351, 4.36, 16.586], [3.885, 9.848, 17.74], [6.735, 7.908, 21.856], [3.675, 6.071, 17.688], [6.406, 1.106, 16.322], [7.882, 9.661, 21.426], [3.647, 2.648, 17.699], [10.272, 0.981, 18.135], [2.448, 2.579, 15.992], [2.632, 6.16, 21.426], [6.409, 9.659, 20.041], [2.63, 2.661, 21.435], [9.169, 4.412, 21.804], [5.241, 9.937, 16.249], [1.478, 0.91, 21.859], [10.492, 2.735, 16.276], [4.93, 5.825, 16.134], [2.537, 4.32, 17.814], [8.057, 7.834, 17.14], [9.169, 0.909, 21.805], [10.439, 7.829, 18.216], [5.057, 4.37, 18.219], [9.234, 6.215, 17.593], [6.726, 0.91, 21.855], [2.519, 0.903, 17.912], [3.92, 0.913, 21.803], [1.481, 4.414, 21.861], [0.047, 7.912, 20.328], [9.16, 2.834, 17.729], [4.06, 9.51, 14.549], [0.046, 4.409, 20.335], [2.679, 9.529, 16.104], [9.136, 6.162, 19.844], [9.174, 7.914, 21.797], [3.889, 6.157, 19.844], [2.631, 9.664, 21.425], [3.887, 2.665, 19.849], [5.294, 4.406, 20.335], [2.056, 6.412, 16.597], [6.41, 6.156, 20.044], [1.264, 4.482, 16.136], [4.584, 7.927, 18.108], [5.081, 2.738, 16.157], [7.048, 5.272, 14.817], [5.507, 6.349, 14.389], [1.259, 8.146, 16.485], [6.28, 8.23, 16.412], [6.856, 0.887, 14.416], [10.366, 9.745, 14.208], [4.34, 5.525, 13.284], [6.797, 5.649, 10.896], [5.035, 5.03, 10.603], [4.428, 6.58, 11.573], [2.759, 1.442, 12.477], [9.636, 6.595, 13.079], [3.82, 2.335, 14.719], [0.706, 0.966, 14.328]]}, "structure_after_r2SCAN": {"cell_angstrom": [10.5, 10.5, 27.0], "elements": "O O O O Si O Si O O O O O Si O O Si Si Si O Si Si O O O Si O Si O O Si O O O Si O O O O O Si Si O O Si O O O O O Si Si O O O O O O Si Si O Si O O O Si Si O O Si O O Si O Hf Hf O O O O O O O O O O O O Hf O O Hf Hf O O O Hf Hf O O Hf O Hf Hf O Hf Hf Hf Hf O O Hf O Hf O O O O O O O O O O Hf O O O O Hf Hf Hf Hf O O O O Hf O Hf O O Hf O O O Ga Li Li O Li O Ga O Li Li O Li O", "tags": "01001111001000010100011011110001001000001110110010001011111100011010110121211222221112211222122211121112112111222212111121112122211212222221211111111111111111", "positions_angstrom": [[7.958, 3.794, 7.499], [6.288, 8.804, 9.912], [5.118, 6.359, 5.199], [9.864, 5.05, 5.948], [2.878, 9.676, 9.429], [0.745, 2.857, 9.562], [4.113, 3.739, 10.583], [7.685, 6.558, 9.557], [9.252, 0.925, 7.65], [0.346, 1.408, 5.517], [4.916, 2.279, 10.625], [6.62, 9.999, 7.513], [1.799, 3.466, 8.461], [5.679, 4.941, 7.288], [5.818, 0.955, 5.34], [9.848, 7.715, 11.839], [1.825, 1.175, 6.195], [6.864, 8.638, 11.438], [1.164, 7.209, 6.406], [4.845, 2.131, 5.891], [5.746, 4.946, 5.655], [6.777, 3.417, 9.534], [6.602, 10.024, 12.249], [1.703, 10.051, 6.2], [0.727, 1.38, 10.24], [2.96, 8.618, 13.366], [2.872, 5.208, 12.901], [1.917, 4.865, 14.125], [5.318, 7.782, 7.529], [0.31, 5.913, 6.98], [3.46, 8.271, 5.854], [2.082, 0.526, 9.858], [8.858, 8.914, 8.679], [5.643, 9.071, 8.462], [2.96, 8.701, 10.741], [2.117, 8.838, 8.279], [7.311, 4.863, 5.19], [4.976, 3.59, 5.139], [1.847, 2.175, 7.483], [2.095, 8.552, 6.681], [9.04, 7.333, 9.179], [2.347, 6.486, 11.947], [7.382, 0.828, 9.603], [9.296, 1.217, 6.021], [10.163, 7.177, 10.361], [3.202, 3.756, 9.217], [4.357, 10.012, 8.78], [9.771, 6.56, 8.005], [7.833, 4.864, 12.108], [6.4, 3.652, 7.972], [5.002, 7.804, 5.929], [8.697, 2.614, 5.445], [8.482, 8.564, 11.621], [8.28, 0.032, 5.471], [9.936, 0.447, 10.002], [9.113, 0.63, 13.004], [6.18, 7.245, 11.92], [8.746, 0.076, 8.947], [7.464, 0.776, 12.885], [5.672, 8.341, 14.442], [6.719, 10.214, 5.876], [3.318, 1.574, 5.617], [5.481, 2.404, 7.401], [0.773, 1.692, 11.829], [10.306, 1.781, 13.168], [8.514, 4.124, 6.002], [0.646, 8.664, 12.225], [6.064, 8.851, 5.251], [6.556, 2.036, 10.395], [7.185, 2.025, 11.879], [1.253, 4.799, 7.712], [2.195, 8.12, 12.08], [6.539, 2.932, 19.912], [9.285, 9.741, 17.556], [8.004, 2.929, 21.305], [10.526, 9.956, 16.028], [10.473, 4.694, 18.055], [1.286, 6.432, 19.915], [1.286, 9.936, 19.912], [1.289, 2.935, 19.922], [9.262, 9.945, 19.714], [4.05, 8.186, 21.671], [7.896, 5.066, 17.725], [9.738, 3.236, 13.461], [3.099, 3.889, 11.888], [6.856, 4.677, 21.734], [4.013, 9.946, 19.715], [1.235, 1.2, 16.314], [3.967, 0.983, 13.765], [4.048, 4.684, 21.682], [5.426, 8.18, 20.205], [8.009, 6.429, 21.304], [7.771, 3.087, 16.169], [1.611, 8.185, 21.724], [9.264, 2.933, 19.722], [5.42, 1.182, 20.204], [8.873, 5.038, 13.721], [8.041, 0.865, 17.394], [9.943, 5.676, 15.693], [0.17, 1.185, 20.207], [5.255, 1.294, 18.07], [6.447, 4.652, 16.456], [4.033, 10.111, 17.636], [6.862, 8.18, 21.73], [3.784, 6.333, 17.566], [6.534, 1.395, 16.246], [8.009, 9.934, 21.301], [3.774, 2.92, 17.584], [10.477, 1.214, 18.042], [2.561, 2.83, 15.892], [2.758, 6.432, 21.301], [6.536, 9.931, 19.915], [2.757, 2.933, 21.309], [9.296, 4.684, 21.678], [5.4, 10.178, 16.164], [1.605, 1.182, 21.733], [10.587, 2.922, 16.165], [5.039, 6.132, 16.015], [2.65, 4.572, 17.726], [8.146, 8.143, 17.051], [9.296, 1.181, 21.679], [10.542, 8.12, 18.087], [5.161, 4.641, 18.091], [9.315, 6.46, 17.493], [6.853, 1.182, 21.73], [2.677, 1.172, 17.822], [4.047, 1.185, 21.678], [1.608, 4.686, 21.736], [0.174, 8.185, 20.202], [9.23, 2.977, 17.578], [4.174, 9.737, 14.484], [0.172, 4.682, 20.21], [2.791, 9.792, 16.042], [9.263, 6.435, 19.718], [9.301, 8.186, 21.671], [4.016, 6.43, 19.718], [2.758, 9.937, 21.299], [4.013, 2.937, 19.723], [5.421, 4.678, 20.209], [2.141, 6.656, 16.506], [6.537, 6.428, 19.919], [1.33, 4.711, 16.106], [4.718, 8.184, 17.989], [5.207, 2.997, 16.036], [7.129, 5.544, 14.693], [5.603, 6.588, 14.198], [1.346, 8.389, 16.425], [6.316, 8.381, 16.316], [6.95, 1.009, 14.365], [10.548, 9.864, 14.114], [4.381, 5.635, 13.265], [6.818, 5.662, 10.894], [5.058, 5.069, 10.56], [4.422, 6.667, 11.415], [2.454, 1.477, 12.863], [9.744, 6.667, 13.027], [3.976, 2.628, 14.605], [0.882, 1.153, 14.206]]}, "run_times": ["melt and quench of 2 cells with the learned potential PET-MAD, 64 runs (158 atoms): 2,067 to 6,569 s each on 4 vCPUs (AMD EPYC, Intel Xeon).", "r²SCAN relaxation, 126 runs (158 atoms): 96 to 869 s each on 16 vCPUs (AMD EPYC, Intel Xeon).", "HSE06 single point, 4 runs (158 atoms): 362 to 880 s each on 16 vCPUs (AMD EPYC, Intel Xeon)."]}